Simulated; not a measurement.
{"series": "Core levels after adsorption of AlEt3 on the metals, nitrides and oxides that meet in selective deposition", "what_changes": "the surface", "about": "These values are gathered from the members' own records, and the series may have further members that aren't given here. A pair of members is compared in the methods that have both. The methods disagree on it if two put it in opposite orders, each by more than any stated margin, and it's otherwise too close to tell if one is within that margin. Signs are counted likewise. A percentage is null where the mean size is within the margin. Agreement between methods doesn't show that they're right.", "quantities": [{"quantity": "Al 2p3/2 binding energy from the Fermi level, in eV", "methods_and_checks": ["Plane-wave PAW DFT in VASP 6.6.1, as the difference of total energies with and without a core hole, corrected on a surface for the hole's periodic images. Each functional takes the same structure, which r²SCAN+rVV10 in our DFT code relaxed, mostly from a learned potential's proposal. Each element's binding energies are tied to one measured line, so the functionals' agreement on their size shows little, and it's their changes between members that test them. The runs have a frozen core, and on our test molecules r²SCAN's 2p shifts of Al, Si, P and S were on average 6 to 7% larger than all-electron PySCF's, by up to 0.6 eV, and some metals' were off by as large a share or more. A small shift whose initial- and final-state parts nearly cancel can be off by a larger one. A member with unlike atoms of an element gives the sort that its note names. Unless the quantity names an element, that atom can be of another element from one member to the next, as the one that binds comes first. Outside metals each face has its own zero, its vacuum level, so a change of binding energy between faces includes that of their potentials, and spectra wouldn't show it as it stands. Members can differ in their site and coverage, and their own records have the known errors."], "members": [{"member": "bare Cu(111)", "note": "2p3/2 of Al in AlEt3, bonded to 3 C, and to 3 Cu of the surface; its sort is unchecked against measurements", "r²SCAN": 72.25, "RPBE": 72.31, "PBEsol": 72.24}, {"member": "bare Co(0001)", "note": "2p3/2 of Al in AlEt3, bonded to 2 C, and to 3 Co of the surface; its own record has a doubt; its sort is unchecked against measurements", "r²SCAN": 72.38, "RPBE": 72.4, "PBEsol": 72.34}, {"member": "bare Ru(0001)", "note": "2p3/2 of Al in AlEt3, bonded to 3 C, and to 3 Ru of the surface; its own record has a doubt; its sort is unchecked against measurements", "r²SCAN": 72.7, "RPBE": 72.73, "PBEsol": 72.66}, {"member": "Ru(0001), with a quarter layer of O in hcp hollows (2×2)", "note": "2p3/2 of Al in AlEt3, bonded to 3 C, and to O of the surface; its sort is unchecked against measurements", "r²SCAN": 71.8, "RPBE": 71.87, "PBEsol": 71.76}, {"member": "bare Mo(110)", "note": "2p3/2 of Al in AlEt3, bonded to 3 C, and to 3 Mo of the surface; its sort is unchecked against measurements", "r²SCAN": 71.99, "RPBE": 72.04, "PBEsol": 71.98}, {"member": "Mo(110), with half a layer of O in threefold hollows (2×1)", "note": "2p3/2 of Al in AlEt3, bonded to 3 C, and to O of the surface; its sort is unchecked against measurements", "r²SCAN": 72.54, "RPBE": 72.57, "PBEsol": 72.46}, {"member": "bare W(110)", "note": "2p3/2 of Al in AlEt3, bonded to 3 C, and to 3 W of the surface; its sort is unchecked against measurements", "r²SCAN": 72.37, "RPBE": 72.42, "PBEsol": 72.36}, {"member": "bare TiN(100)", "note": "2p3/2 of Al in AlEt3, bonded to 3 C, and to N of the surface; its own record has a doubt; its sort is unchecked against measurements. With a hole in every cell the work function is under 2 eV, so the species probably draws too many electrons.", "r²SCAN": 73.43, "RPBE": 73.36, "PBEsol": 73.21}, {"member": "TiN(111), with a full layer of O in the places of the next N, and H on one O in three", "note": "2p3/2 of Al in AlEt3, bonded to 3 C, and to O of the surface; its sort is unchecked against measurements", "r²SCAN": 72.62, "RPBE": 72.62, "PBEsol": 72.5}], "agreement": {"margin": 0.1, "all methods": {"on_each_member's_sign": {"agree": 9, "disagree": 0}, "on_each_pair's_order": {"agree": 31, "disagree": 0, "too_close_to_tell": 5}}, "RPBE against r²SCAN": {"on_each_member's_sign": {"agree": 9, "disagree": 0}, "on_each_pair's_order": {"agree": 32, "disagree": 0, "too_close_to_tell": 4}, "mean_difference": 0.0267, "mean_absolute_difference_as_percent_of_the_mean_size": 0.1, "mean_absolute_difference_in_changes_between_members_as_percent_of_their_mean_size": 8.6}, "PBEsol against r²SCAN": {"on_each_member's_sign": {"agree": 9, "disagree": 0}, "on_each_pair's_order": {"agree": 31, "disagree": 0, "too_close_to_tell": 5}, "mean_difference": -0.0633, "mean_absolute_difference_as_percent_of_the_mean_size": 0.1, "mean_absolute_difference_in_changes_between_members_as_percent_of_their_mean_size": 13.7}}}, {"quantity": "shift from free AlEt3's Al bonded to 3 C, in eV", "methods_and_checks": ["Plane-wave PAW DFT in VASP 6.6.1, as the difference of total energies with and without a core hole, corrected on a surface for the hole's periodic images. Each functional takes the same structure, which r²SCAN+rVV10 in our DFT code relaxed, mostly from a learned potential's proposal. Each element's binding energies are tied to one measured line, so the functionals' agreement on their size shows little, and it's their changes between members that test them. The runs have a frozen core, and on our test molecules r²SCAN's 2p shifts of Al, Si, P and S were on average 6 to 7% larger than all-electron PySCF's, by up to 0.6 eV, and some metals' were off by as large a share or more. A small shift whose initial- and final-state parts nearly cancel can be off by a larger one. A member with unlike atoms of an element gives the sort that its note names. Unless the quantity names an element, that atom can be of another element from one member to the next, as the one that binds comes first. Outside metals each face has its own zero, its vacuum level, so a change of binding energy between faces includes that of their potentials, and spectra wouldn't show it as it stands. Members can differ in their site and coverage, and their own records have the known errors."], "members": [{"member": "bare Cu(111)", "note": "2p3/2 of Al in AlEt3, bonded to 3 C, and to 3 Cu of the surface; counted from free AlEt3's Al bonded to 3 C; its sort is unchecked against measurements", "r²SCAN": -1.81, "RPBE": -1.92, "PBEsol": -1.71}, {"member": "bare Co(0001)", "note": "2p3/2 of Al in AlEt3, bonded to 2 C, and to 3 Co of the surface; counted from free AlEt3's Al bonded to 3 C; its own record has a doubt; its sort is unchecked against measurements", "r²SCAN": -1.5, "RPBE": -1.66, "PBEsol": -1.44}, {"member": "bare Ru(0001)", "note": "2p3/2 of Al in AlEt3, bonded to 3 C, and to 3 Ru of the surface; counted from free AlEt3's Al bonded to 3 C; its own record has a doubt; its sort is unchecked against measurements", "r²SCAN": -1.16, "RPBE": -1.25, "PBEsol": -1.04}, {"member": "Ru(0001), with a quarter layer of O in hcp hollows (2×2)", "note": "2p3/2 of Al in AlEt3, bonded to 3 C, and to O of the surface; counted from free AlEt3's Al bonded to 3 C; its sort is unchecked against measurements", "r²SCAN": -1.89, "RPBE": -1.95, "PBEsol": -1.81}, {"member": "bare Mo(110)", "note": "2p3/2 of Al in AlEt3, bonded to 3 C, and to 3 Mo of the surface; counted from free AlEt3's Al bonded to 3 C; its sort is unchecked against measurements", "r²SCAN": -2.29, "RPBE": -2.36, "PBEsol": -2.16}, {"member": "Mo(110), with half a layer of O in threefold hollows (2×1)", "note": "2p3/2 of Al in AlEt3, bonded to 3 C, and to O of the surface; counted from free AlEt3's Al bonded to 3 C; its sort is unchecked against measurements", "r²SCAN": -1.27, "RPBE": -1.37, "PBEsol": -1.26}, {"member": "bare W(110)", "note": "2p3/2 of Al in AlEt3, bonded to 3 C, and to 3 W of the surface; counted from free AlEt3's Al bonded to 3 C; its sort is unchecked against measurements", "r²SCAN": -1.62, "RPBE": -1.74, "PBEsol": -1.6}, {"member": "bare TiN(100)", "note": "2p3/2 of Al in AlEt3, bonded to 3 C, and to N of the surface; counted from free AlEt3's Al bonded to 3 C; its own record has a doubt; its sort is unchecked against measurements. With a hole in every cell the work function is under 2 eV, so the species probably draws too many electrons.", "r²SCAN": -2.77, "RPBE": -2.86, "PBEsol": -2.76}, {"member": "TiN(111), with a full layer of O in the places of the next N, and H on one O in three", "note": "2p3/2 of Al in AlEt3, bonded to 3 C, and to O of the surface; counted from free AlEt3's Al bonded to 3 C; its sort is unchecked against measurements", "r²SCAN": -2.81, "RPBE": -2.88, "PBEsol": -2.81}, {"member": "β-Si₃N₄(0001) with 6.0 NH₂ and 6.0 NH per nm²", "note": "2p3/2 of Al in AlEt3, bonded to 3 C, and to N of the surface; counted from free AlEt3's Al bonded to 3 C; its sort is unchecked against measurements", "r²SCAN": -3.13, "HSE06": -3.18, "PBEsol": -3.17}, {"member": "hydroxylated α-Al₂O₃(0001), with 15.3 bridging OH per nm²", "note": "2p3/2 of Al in AlEt3, bonded to 3 C, and to O of the surface; counted from free AlEt3's Al bonded to 3 C; its sort is unchecked against measurements", "r²SCAN": -2.27, "HSE06": -2.31, "PBEsol": -2.31}, {"member": "hydroxylated monoclinic HfO₂(-111), with 2.3 terminal OH and 2.3 bridging OH per nm²", "note": "2p3/2 of Al in AlEt3, bonded to 3 C, and to O of the surface; counted from free AlEt3's Al bonded to 3 C; its sort is unchecked against measurements", "r²SCAN": -1.57, "HSE06": -1.6, "PBEsol": -1.64}, {"member": "amorphous SiO₂ with 4.1 OH per nm²", "note": "2p3/2 of Al in AlEt3, bonded to 3 C, and to O of the surface; counted from free AlEt3's Al bonded to 3 C; its sort is unchecked against measurements", "r²SCAN": -1.21, "HSE06": -1.24, "PBEsol": -1.28}, {"member": "α-cristobalite SiO₂(101) with 4.9 single silanols per nm²", "note": "2p3/2 of Al in AlEt3, bonded to 3 C, and to O of the surface; counted from free AlEt3's Al bonded to 3 C; its sort is unchecked against measurements", "r²SCAN": -1.37, "HSE06": -1.4, "PBEsol": -1.42}, {"member": "amorphous SiO₂ with 4.1 Si–CH₃ per nm²", "note": "2p3/2 of Al in AlEt3, bonded to 3 C, and to O of the surface; counted from free AlEt3's Al bonded to 3 C; its sort is unchecked against measurements", "r²SCAN": -1.93, "HSE06": -1.96, "PBEsol": -1.98}, {"member": "α-cristobalite SiO₂(101) with 2.4 OSiMe₃ and 2.4 OH per nm²", "note": "2p3/2 of Al in AlEt3, bonded to 3 C, and to O of the surface; counted from free AlEt3's Al bonded to 3 C; its sort is unchecked against measurements", "r²SCAN": -2.01, "HSE06": -2.06, "PBEsol": -2.07}], "agreement": {"margin": 0.1, "all methods": {"on_each_member's_sign": {"agree": 16, "disagree": 0}, "on_each_pair's_order": {"agree": 106, "disagree": 0, "too_close_to_tell": 14}}, "PBEsol against r²SCAN": {"on_each_member's_sign": {"agree": 16, "disagree": 0}, "on_each_pair's_order": {"agree": 107, "disagree": 0, "too_close_to_tell": 13}, "mean_difference": 0.00938, "mean_absolute_difference_as_percent_of_the_mean_size": 3.0, "mean_absolute_difference_in_changes_between_members_as_percent_of_their_mean_size": 11.5}, "RPBE against r²SCAN": {"on_each_member's_sign": {"agree": 9, "disagree": 0}, "on_each_pair's_order": {"agree": 33, "disagree": 0, "too_close_to_tell": 3}, "mean_difference": -0.0967, "mean_absolute_difference_as_percent_of_the_mean_size": 5.1, "mean_absolute_difference_in_changes_between_members_as_percent_of_their_mean_size": 4.9}, "HSE06 against r²SCAN": {"on_each_member's_sign": {"agree": 7, "disagree": 0}, "on_each_pair's_order": {"agree": 20, "disagree": 0, "too_close_to_tell": 1}, "mean_difference": -0.0371, "mean_absolute_difference_as_percent_of_the_mean_size": 1.9, "mean_absolute_difference_in_changes_between_members_as_percent_of_their_mean_size": 1.4}}}, {"quantity": "C 1s binding energy from the Fermi level, in eV", "methods_and_checks": ["Plane-wave PAW DFT in VASP 6.6.1, as the difference of total energies with and without a core hole, corrected on a surface for the hole's periodic images. Each functional takes the same structure, which r²SCAN+rVV10 in our DFT code relaxed, mostly from a learned potential's proposal. Each element's binding energies are tied to one measured line, so the functionals' agreement on their size shows little, and it's their changes between members that test them. The runs have a frozen core, and on our test molecules r²SCAN's 2p shifts of Al, Si, P and S were on average 6 to 7% larger than all-electron PySCF's, by up to 0.6 eV, and some metals' were off by as large a share or more. A small shift whose initial- and final-state parts nearly cancel can be off by a larger one. A member with unlike atoms of an element gives the sort that its note names. Unless the quantity names an element, that atom can be of another element from one member to the next, as the one that binds comes first. Outside metals each face has its own zero, its vacuum level, so a change of binding energy between faces includes that of their potentials, and spectra wouldn't show it as it stands. Members can differ in their site and coverage, and their own records have the known errors."], "members": [{"member": "bare Cu(111)", "note": "1s of C in AlEt3, bonded to 2 H, C and Al, and to Cu of the surface; its sort is unchecked against measurements", "r²SCAN": 283.61, "RPBE": 283.67, "PBEsol": 283.73}, {"member": "bare Co(0001)", "note": "1s of C in AlEt3, bonded to 2 H and C, and to 2 Co of the surface; its own record has a doubt; its sort is unchecked against measurements", "r²SCAN": 284.11, "RPBE": 284.19, "PBEsol": 284.28}, {"member": "bare Ru(0001)", "note": "1s of C in AlEt3, bonded to 2 H, C and Al, and to Ru of the surface; its own record has a doubt; its sort is unchecked against measurements", "r²SCAN": 284.0, "RPBE": 284.03, "PBEsol": 284.09}, {"member": "Ru(0001), with a quarter layer of O in hcp hollows (2×2)", "note": "1s of C in AlEt3, bonded to 2 H, C and Al; its sort is unchecked against measurements", "r²SCAN": 282.84, "RPBE": 282.93, "PBEsol": 282.94}, {"member": "bare Mo(110)", "note": "1s of C in AlEt3, bonded to 2 H, C and Al, and to Mo of the surface; its sort is unchecked against measurements", "r²SCAN": 283.58, "RPBE": 283.62, "PBEsol": 283.68}, {"member": "Mo(110), with half a layer of O in threefold hollows (2×1)", "note": "1s of C in AlEt3, bonded to 2 H, C and Al, and to Mo of the surface; its sort is unchecked against measurements", "r²SCAN": 283.22, "RPBE": 283.28, "PBEsol": 283.36}, {"member": "bare W(110)", "note": "1s of C in AlEt3, bonded to 2 H, C and Al, and to W of the surface; the mean of 2 at 283.52 and 1 at 284.18 in r²SCAN; its sort is unchecked against measurements", "r²SCAN": 283.74, "RPBE": 283.81, "PBEsol": 283.88}, {"member": "bare TiN(100)", "note": "1s of C in AlEt3, bonded to 2 H, C and Al, and to Ti of the surface; its own record has a doubt; its sort is unchecked against measurements. With a hole in every cell the work function is under 2 eV, so the species probably draws too many electrons.", "r²SCAN": 284.69, "RPBE": 284.64, "PBEsol": 284.65}, {"member": "TiN(111), with a full layer of O in the places of the next N, and H on one O in three", "note": "1s of C in AlEt3, bonded to 2 H, C and Al; its own record has a doubt; its sort is unchecked against measurements. With a hole in every cell the work function is under 2 eV, so the species probably draws too many electrons.", "r²SCAN": 283.62, "RPBE": 283.68, "PBEsol": 283.73}], "agreement": {"margin": 0.1, "all methods": {"on_each_member's_sign": {"agree": 9, "disagree": 0}, "on_each_pair's_order": {"agree": 33, "disagree": 0, "too_close_to_tell": 3}}, "RPBE against r²SCAN": {"on_each_member's_sign": {"agree": 9, "disagree": 0}, "on_each_pair's_order": {"agree": 33, "disagree": 0, "too_close_to_tell": 3}, "mean_difference": 0.0489, "mean_absolute_difference_as_percent_of_the_mean_size": 0.0, "mean_absolute_difference_in_changes_between_members_as_percent_of_their_mean_size": 7.0}, "PBEsol against r²SCAN": {"on_each_member's_sign": {"agree": 9, "disagree": 0}, "on_each_pair's_order": {"agree": 33, "disagree": 0, "too_close_to_tell": 3}, "mean_difference": 0.103, "mean_absolute_difference_as_percent_of_the_mean_size": 0.0, "mean_absolute_difference_in_changes_between_members_as_percent_of_their_mean_size": 9.9}}}, {"quantity": "shift from free AlEt3's C bonded to 2 H, C and Al, in eV", "methods_and_checks": ["Plane-wave PAW DFT in VASP 6.6.1, as the difference of total energies with and without a core hole, corrected on a surface for the hole's periodic images. Each functional takes the same structure, which r²SCAN+rVV10 in our DFT code relaxed, mostly from a learned potential's proposal. Each element's binding energies are tied to one measured line, so the functionals' agreement on their size shows little, and it's their changes between members that test them. The runs have a frozen core, and on our test molecules r²SCAN's 2p shifts of Al, Si, P and S were on average 6 to 7% larger than all-electron PySCF's, by up to 0.6 eV, and some metals' were off by as large a share or more. A small shift whose initial- and final-state parts nearly cancel can be off by a larger one. A member with unlike atoms of an element gives the sort that its note names. Unless the quantity names an element, that atom can be of another element from one member to the next, as the one that binds comes first. Outside metals each face has its own zero, its vacuum level, so a change of binding energy between faces includes that of their potentials, and spectra wouldn't show it as it stands. Members can differ in their site and coverage, and their own records have the known errors."], "members": [{"member": "bare Cu(111)", "note": "1s of C in AlEt3, bonded to 2 H, C and Al, and to Cu of the surface; counted from free AlEt3's C bonded to 2 H, C and Al; its sort is unchecked against measurements", "r²SCAN": -0.89, "RPBE": -1.05, "PBEsol": -0.83}, {"member": "bare Co(0001)", "note": "1s of C in AlEt3, bonded to 2 H and C, and to 2 Co of the surface; counted from free AlEt3's C bonded to 2 H, C and Al; its own record has a doubt; its sort is unchecked against measurements", "r²SCAN": -0.24, "RPBE": -0.36, "PBEsol": -0.1}, {"member": "bare Ru(0001)", "note": "1s of C in AlEt3, bonded to 2 H, C and Al, and to Ru of the surface; counted from free AlEt3's C bonded to 2 H, C and Al; its own record has a doubt; its sort is unchecked against measurements", "r²SCAN": -0.32, "RPBE": -0.44, "PBEsol": -0.22}, {"member": "Ru(0001), with a quarter layer of O in hcp hollows (2×2)", "note": "1s of C in AlEt3, bonded to 2 H, C and Al; counted from free AlEt3's C bonded to 2 H, C and Al; its sort is unchecked against measurements", "r²SCAN": -1.31, "RPBE": -1.38, "PBEsol": -1.23}, {"member": "bare Mo(110)", "note": "1s of C in AlEt3, bonded to 2 H, C and Al, and to Mo of the surface; counted from free AlEt3's C bonded to 2 H, C and Al; its sort is unchecked against measurements", "r²SCAN": -1.15, "RPBE": -1.27, "PBEsol": -1.06}, {"member": "Mo(110), with half a layer of O in threefold hollows (2×1)", "note": "1s of C in AlEt3, bonded to 2 H, C and Al, and to Mo of the surface; counted from free AlEt3's C bonded to 2 H, C and Al; its sort is unchecked against measurements", "r²SCAN": -1.05, "RPBE": -1.15, "PBEsol": -0.97}, {"member": "bare W(110)", "note": "1s of C in AlEt3, bonded to 2 H, C and Al, and to W of the surface; the mean of 2 at -0.92 and 1 at -0.26 in r²SCAN; counted from free AlEt3's C bonded to 2 H, C and Al; its sort is unchecked against measurements", "r²SCAN": -0.7, "RPBE": -0.84, "PBEsol": -0.68}, {"member": "bare TiN(100)", "note": "1s of C in AlEt3, bonded to 2 H, C and Al, and to Ti of the surface; counted from free AlEt3's C bonded to 2 H, C and Al; its own record has a doubt; its sort is unchecked against measurements. With a hole in every cell the work function is under 2 eV, so the species probably draws too many electrons.", "r²SCAN": -1.96, "RPBE": -2.06, "PBEsol": -1.92}, {"member": "TiN(111), with a full layer of O in the places of the next N, and H on one O in three", "note": "1s of C in AlEt3, bonded to 2 H, C and Al; counted from free AlEt3's C bonded to 2 H, C and Al; its own record has a doubt; its sort is unchecked against measurements. With a hole in every cell the work function is under 2 eV, so the species probably draws too many electrons.", "r²SCAN": -2.26, "RPBE": -2.3, "PBEsol": -2.19}, {"member": "β-Si₃N₄(0001) with 6.0 NH₂ and 6.0 NH per nm²", "note": "1s of C in AlEt3, bonded to 2 H, C and Al; counted from free AlEt3's C bonded to 2 H, C and Al; its sort is unchecked against measurements", "r²SCAN": -2.38, "HSE06": -2.4, "PBEsol": -2.38}, {"member": "hydroxylated α-Al₂O₃(0001), with 15.3 bridging OH per nm²", "note": "1s of C in AlEt3, bonded to 2 H, C and Al; counted from free AlEt3's C bonded to 2 H, C and Al; its sort is unchecked against measurements", "r²SCAN": -1.81, "HSE06": -1.83, "PBEsol": -1.79}, {"member": "hydroxylated monoclinic HfO₂(-111), with 2.3 terminal OH and 2.3 bridging OH per nm²", "note": "1s of C in AlEt3, bonded to 2 H, C and Al, and to Hf of the surface; counted from free AlEt3's C bonded to 2 H, C and Al; its sort is unchecked against measurements", "r²SCAN": -0.69, "HSE06": -0.68, "PBEsol": -0.72}, {"member": "amorphous SiO₂ with 4.1 OH per nm²", "note": "1s of C in AlEt3, bonded to 2 H, C and Al; counted from free AlEt3's C bonded to 2 H, C and Al; its sort is unchecked against measurements", "r²SCAN": -0.97, "HSE06": -0.97, "PBEsol": -1.01}, {"member": "α-cristobalite SiO₂(101) with 4.9 single silanols per nm²", "note": "1s of C in AlEt3, bonded to 2 H, C and Al; counted from free AlEt3's C bonded to 2 H, C and Al; its sort is unchecked against measurements", "r²SCAN": -0.9, "HSE06": -0.9, "PBEsol": -0.91}, {"member": "amorphous SiO₂ with 4.1 Si–CH₃ per nm²", "note": "1s of C in AlEt3, bonded to 2 H, C and Al; counted from free AlEt3's C bonded to 2 H, C and Al; its sort is unchecked against measurements", "r²SCAN": -1.73, "HSE06": -1.74, "PBEsol": -1.75}, {"member": "α-cristobalite SiO₂(101) with 2.4 OSiMe₃ and 2.4 OH per nm²", "note": "1s of C in AlEt3, bonded to 2 H, C and Al; the mean of 2 at -1.84 and 1 at -1.48 in r²SCAN; counted from free AlEt3's C bonded to 2 H, C and Al; its sort is unchecked against measurements", "r²SCAN": -1.72, "HSE06": -1.73, "PBEsol": -1.74}], "agreement": {"margin": 0.1, "all methods": {"on_each_member's_sign": {"agree": 15, "disagree": 0, "too_close_to_tell": 1}, "on_each_pair's_order": {"agree": 107, "disagree": 0, "too_close_to_tell": 13}}, "PBEsol against r²SCAN": {"on_each_member's_sign": {"agree": 15, "disagree": 0, "too_close_to_tell": 1}, "on_each_pair's_order": {"agree": 108, "disagree": 0, "too_close_to_tell": 12}, "mean_difference": 0.0362, "mean_absolute_difference_as_percent_of_the_mean_size": 4.1, "mean_absolute_difference_in_changes_between_members_as_percent_of_their_mean_size": 8.2}, "RPBE against r²SCAN": {"on_each_member's_sign": {"agree": 9, "disagree": 0}, "on_each_pair's_order": {"agree": 33, "disagree": 0, "too_close_to_tell": 3}, "mean_difference": -0.108, "mean_absolute_difference_as_percent_of_the_mean_size": 9.8, "mean_absolute_difference_in_changes_between_members_as_percent_of_their_mean_size": 5.2}, "HSE06 against r²SCAN": {"on_each_member's_sign": {"agree": 7, "disagree": 0}, "on_each_pair's_order": {"agree": 17, "disagree": 0, "too_close_to_tell": 4}, "mean_difference": -0.00714, "mean_absolute_difference_as_percent_of_the_mean_size": 0.7, "mean_absolute_difference_in_changes_between_members_as_percent_of_their_mean_size": 1.8}}}, {"quantity": "shift from free AlEt3's C bonded to 3 H and C, in eV", "methods_and_checks": ["Plane-wave PAW DFT in VASP 6.6.1, as the difference of total energies with and without a core hole, corrected on a surface for the hole's periodic images. Each functional takes the same structure, which r²SCAN+rVV10 in our DFT code relaxed, mostly from a learned potential's proposal. Each element's binding energies are tied to one measured line, so the functionals' agreement on their size shows little, and it's their changes between members that test them. The runs have a frozen core, and on our test molecules r²SCAN's 2p shifts of Al, Si, P and S were on average 6 to 7% larger than all-electron PySCF's, by up to 0.6 eV, and some metals' were off by as large a share or more. A small shift whose initial- and final-state parts nearly cancel can be off by a larger one. A member with unlike atoms of an element gives the sort that its note names. Unless the quantity names an element, that atom can be of another element from one member to the next, as the one that binds comes first. Outside metals each face has its own zero, its vacuum level, so a change of binding energy between faces includes that of their potentials, and spectra wouldn't show it as it stands. Members can differ in their site and coverage, and their own records have the known errors."], "members": [{"member": "bare Cu(111)", "note": "1s of C in AlEt3, bonded to 3 H and C; the mean of 2 at -1.36 and 1 at -1.22 in r²SCAN; counted from free AlEt3's C bonded to 3 H and C; its sort is unchecked against measurements", "r²SCAN": -1.31, "RPBE": -1.47, "PBEsol": -1.3}, {"member": "bare Co(0001)", "note": "1s of C in AlEt3, bonded to 3 H and C; only 1 of the 3 such atoms; counted from free AlEt3's C bonded to 3 H and C; its own record has a doubt; its sort is unchecked against measurements", "r²SCAN": -0.98, "RPBE": -1.17, "PBEsol": -0.96}, {"member": "bare Ru(0001)", "note": "1s of C in AlEt3, bonded to 3 H and C; the mean of 1 at -0.90 and 2 at -0.95 in r²SCAN; counted from free AlEt3's C bonded to 3 H and C; its own record has a doubt; its sort is unchecked against measurements", "r²SCAN": -0.93, "RPBE": -1.05, "PBEsol": -0.88}, {"member": "Ru(0001), with a quarter layer of O in hcp hollows (2×2)", "note": "1s of C in AlEt3, bonded to 3 H and C; counted from free AlEt3's C bonded to 3 H and C; its sort is unchecked against measurements", "r²SCAN": -1.27, "RPBE": -1.4, "PBEsol": -1.23}, {"member": "bare Mo(110)", "note": "1s of C in AlEt3, bonded to 3 H and C; counted from free AlEt3's C bonded to 3 H and C; its sort is unchecked against measurements", "r²SCAN": -1.11, "RPBE": -1.24, "PBEsol": -1.08}, {"member": "Mo(110), with half a layer of O in threefold hollows (2×1)", "note": "1s of C in AlEt3, bonded to 3 H and C; the mean of 1 at -1.03 and 2 at -1.03 in r²SCAN; counted from free AlEt3's C bonded to 3 H and C; its sort is unchecked against measurements", "r²SCAN": -1.03, "RPBE": -1.1, "PBEsol": -0.98}, {"member": "bare W(110)", "note": "1s of C in AlEt3, bonded to 3 H and C; the mean of 2 at -0.80 and 1 at -0.79 in r²SCAN; counted from free AlEt3's C bonded to 3 H and C; its sort is unchecked against measurements", "r²SCAN": -0.8, "RPBE": -0.96, "PBEsol": -0.83}, {"member": "bare TiN(100)", "note": "1s of C in AlEt3, bonded to 3 H and C; counted from free AlEt3's C bonded to 3 H and C; its own record has a doubt; its sort is unchecked against measurements. With a hole in every cell the work function is under 2 eV, so the species probably draws too many electrons.", "r²SCAN": -1.94, "RPBE": -2.06, "PBEsol": -1.94}, {"member": "TiN(111), with a full layer of O in the places of the next N, and H on one O in three", "note": "1s of C in AlEt3, bonded to 3 H and C; counted from free AlEt3's C bonded to 3 H and C; its own record has a doubt; its sort is unchecked against measurements. With a hole in every cell the work function is under 2 eV, so the species probably draws too many electrons.", "r²SCAN": -2.3, "RPBE": -2.28, "PBEsol": -2.24}, {"member": "β-Si₃N₄(0001) with 6.0 NH₂ and 6.0 NH per nm²", "note": "1s of C in AlEt3, bonded to 3 H and C; counted from free AlEt3's C bonded to 3 H and C; its sort is unchecked against measurements", "r²SCAN": -2.07, "HSE06": -2.08, "PBEsol": -2.08}, {"member": "hydroxylated α-Al₂O₃(0001), with 15.3 bridging OH per nm²", "note": "1s of C in AlEt3, bonded to 3 H and C; counted from free AlEt3's C bonded to 3 H and C; its sort is unchecked against measurements", "r²SCAN": -1.74, "HSE06": -1.74, "PBEsol": -1.74}, {"member": "hydroxylated monoclinic HfO₂(-111), with 2.3 terminal OH and 2.3 bridging OH per nm²", "note": "1s of C in AlEt3, bonded to 3 H and C; counted from free AlEt3's C bonded to 3 H and C; its sort is unchecked against measurements", "r²SCAN": -1.06, "HSE06": -1.05, "PBEsol": -1.07}, {"member": "amorphous SiO₂ with 4.1 OH per nm²", "note": "1s of C in AlEt3, bonded to 3 H and C; counted from free AlEt3's C bonded to 3 H and C; its sort is unchecked against measurements", "r²SCAN": -0.73, "HSE06": -0.72, "PBEsol": -0.76}, {"member": "α-cristobalite SiO₂(101) with 4.9 single silanols per nm²", "note": "1s of C in AlEt3, bonded to 3 H and C; counted from free AlEt3's C bonded to 3 H and C; its sort is unchecked against measurements", "r²SCAN": -0.91, "HSE06": -0.91, "PBEsol": -0.95}, {"member": "amorphous SiO₂ with 4.1 Si–CH₃ per nm²", "note": "1s of C in AlEt3, bonded to 3 H and C; counted from free AlEt3's C bonded to 3 H and C; its sort is unchecked against measurements", "r²SCAN": -1.53, "HSE06": -1.53, "PBEsol": -1.56}, {"member": "α-cristobalite SiO₂(101) with 2.4 OSiMe₃ and 2.4 OH per nm²", "note": "1s of C in AlEt3, bonded to 3 H and C; counted from free AlEt3's C bonded to 3 H and C; its sort is unchecked against measurements", "r²SCAN": -1.43, "HSE06": -1.43, "PBEsol": -1.45}], "agreement": {"margin": 0.1, "all methods": {"on_each_member's_sign": {"agree": 16, "disagree": 0}, "on_each_pair's_order": {"agree": 105, "disagree": 0, "too_close_to_tell": 15}}, "PBEsol against r²SCAN": {"on_each_member's_sign": {"agree": 16, "disagree": 0}, "on_each_pair's_order": {"agree": 106, "disagree": 0, "too_close_to_tell": 14}, "mean_difference": 0.00562, "mean_absolute_difference_as_percent_of_the_mean_size": 2.0, "mean_absolute_difference_in_changes_between_members_as_percent_of_their_mean_size": 7.0}, "RPBE against r²SCAN": {"on_each_member's_sign": {"agree": 9, "disagree": 0}, "on_each_pair's_order": {"agree": 29, "disagree": 0, "too_close_to_tell": 7}, "mean_difference": -0.118, "mean_absolute_difference_as_percent_of_the_mean_size": 9.4, "mean_absolute_difference_in_changes_between_members_as_percent_of_their_mean_size": 12.1}, "HSE06 against r²SCAN": {"on_each_member's_sign": {"agree": 7, "disagree": 0}, "on_each_pair's_order": {"agree": 20, "disagree": 0, "too_close_to_tell": 1}, "mean_difference": 0.00143, "mean_absolute_difference_as_percent_of_the_mean_size": 0.3, "mean_absolute_difference_in_changes_between_members_as_percent_of_their_mean_size": 1.3}}}, {"quantity": "shift from the substrate's own line, of a surface atom that the species has changed, in eV", "methods_and_checks": ["Plane-wave PAW DFT in VASP 6.6.1, as the difference of total energies with and without a core hole, corrected on a surface for the hole's periodic images. Each functional takes the same structure, which r²SCAN+rVV10 in our DFT code relaxed, mostly from a learned potential's proposal. Each element's binding energies are tied to one measured line, so the functionals' agreement on their size shows little, and it's their changes between members that test them. The runs have a frozen core, and on our test molecules r²SCAN's 2p shifts of Al, Si, P and S were on average 6 to 7% larger than all-electron PySCF's, by up to 0.6 eV, and some metals' were off by as large a share or more. A small shift whose initial- and final-state parts nearly cancel can be off by a larger one. A member with unlike atoms of an element gives the sort that its note names. Unless the quantity names an element, that atom can be of another element from one member to the next, as the one that binds comes first. Outside metals each face has its own zero, its vacuum level, so a change of binding energy between faces includes that of their potentials, and spectra wouldn't show it as it stands. Members can differ in their site and coverage, and their own records have the known errors."], "members": [{"member": "bare Cu(111)", "note": "2p3/2 of surface Cu bonded to 9 Cu, and to C and Al of the species; its sort is unchecked against measurements", "r²SCAN": -0.03, "RPBE": -0.03, "PBEsol": -0.02}, {"member": "bare Co(0001)", "note": "2p3/2 of surface Co bonded to 9 Co, and to C and Al of the species; its own record has a doubt; its sort is unchecked against measurements", "r²SCAN": -0.01, "RPBE": 0.0, "PBEsol": -0.02}, {"member": "bare Ru(0001)", "note": "3d5/2 of surface Ru bonded to 9 Ru, and to C and Al of the species; its own record has a doubt; its sort is unchecked against measurements", "r²SCAN": -0.26, "RPBE": -0.25, "PBEsol": -0.24}, {"member": "Ru(0001), with a quarter layer of O in hcp hollows (2×2)", "note": "3d5/2 of surface Ru bonded to H and 9 Ru; its sort is unchecked against measurements", "r²SCAN": -0.42, "RPBE": -0.4, "PBEsol": -0.36}, {"member": "bare Mo(110)", "note": "3d5/2 of surface Mo bonded to H and 10 Mo, and to C and Al of the species; its sort is unchecked against measurements", "r²SCAN": -0.11, "RPBE": -0.13, "PBEsol": -0.12}, {"member": "Mo(110), with half a layer of O in threefold hollows (2×1)", "note": "3d5/2 of surface Mo bonded to H, O and 10 Mo, and to C of the species; its sort is unchecked against measurements", "r²SCAN": 0.24, "RPBE": 0.19, "PBEsol": 0.2}, {"member": "bare W(110)", "note": "4f7/2 of surface W bonded to 10 W, and to C and Al of the species; its sort is unchecked against measurements", "r²SCAN": -0.28, "RPBE": -0.27, "PBEsol": -0.26}, {"member": "bare TiN(100)", "note": "2p3/2 of surface Ti bonded to 5 N, and to C of the species; its sort is unchecked against measurements", "r²SCAN": 0.05, "RPBE": 0.03, "PBEsol": 0.03}, {"member": "β-Si₃N₄(0001) with 6.0 NH₂ and 6.0 NH per nm²", "note": "1s of surface N bonded to 2 H and Si, and to Al of the species; its sort is unchecked against measurements", "r²SCAN": 2.26, "HSE06": 2.26, "PBEsol": 2.06}, {"member": "hydroxylated α-Al₂O₃(0001), with 15.3 bridging OH per nm²", "note": "1s of surface O bonded to H and 2 Al, and to Al of the species; its sort is unchecked against measurements", "r²SCAN": 2.12, "HSE06": 2.13, "PBEsol": 1.95}, {"member": "hydroxylated monoclinic HfO₂(-111), with 2.3 terminal OH and 2.3 bridging OH per nm²", "note": "4f7/2 of surface Hf bonded to 6 O, and to C of the species; its sort is unchecked against measurements", "r²SCAN": 0.03, "HSE06": 0.05, "PBEsol": 0.0}, {"member": "amorphous SiO₂ with 4.1 OH per nm²", "note": "1s of surface O bonded to H and Si, and to Al of the species; its sort is unchecked against measurements", "r²SCAN": 1.16, "HSE06": 1.17, "PBEsol": 1.05}, {"member": "α-cristobalite SiO₂(101) with 4.9 single silanols per nm²", "note": "1s of surface O bonded to H and Si, and to Al of the species; its sort is unchecked against measurements", "r²SCAN": 1.3, "HSE06": 1.29, "PBEsol": 1.21}, {"member": "amorphous SiO₂ with 4.1 Si–CH₃ per nm²", "note": "1s of surface O bonded to 2 Si, and to Al of the species; its sort is unchecked against measurements", "r²SCAN": 0.51, "HSE06": 0.52, "PBEsol": 0.48}, {"member": "α-cristobalite SiO₂(101) with 2.4 OSiMe₃ and 2.4 OH per nm²", "note": "1s of surface O bonded to H and Si, and to Al of the species; its sort is unchecked against measurements", "r²SCAN": 1.59, "HSE06": 1.57, "PBEsol": 1.48}], "agreement": {"margin": 0.1, "all methods": {"on_each_member's_sign": {"agree": 11, "disagree": 0, "too_close_to_tell": 4}, "on_each_pair's_order": {"agree": 95, "disagree": 0, "too_close_to_tell": 10}}, "PBEsol against r²SCAN": {"on_each_member's_sign": {"agree": 11, "disagree": 0, "too_close_to_tell": 4}, "on_each_pair's_order": {"agree": 95, "disagree": 0, "too_close_to_tell": 10}, "mean_difference": -0.0473, "mean_absolute_difference_as_percent_of_the_mean_size": 9.0, "mean_absolute_difference_in_changes_between_members_as_percent_of_their_mean_size": 8.3}, "RPBE against r²SCAN": {"on_each_member's_sign": {"agree": 5, "disagree": 0, "too_close_to_tell": 3}, "on_each_pair's_order": {"agree": 22, "disagree": 0, "too_close_to_tell": 6}, "mean_difference": -0.005, "mean_absolute_difference_as_percent_of_the_mean_size": 10.0, "mean_absolute_difference_in_changes_between_members_as_percent_of_their_mean_size": 10.4}, "HSE06 against r²SCAN": {"on_each_member's_sign": {"agree": 6, "disagree": 0, "too_close_to_tell": 1}, "on_each_pair's_order": {"agree": 21, "disagree": 0}, "mean_difference": 0.00286, "mean_absolute_difference_as_percent_of_the_mean_size": 0.9, "mean_absolute_difference_in_changes_between_members_as_percent_of_their_mean_size": 1.6}}}, {"quantity": "Al 2p3/2 binding energy from the clean face's vacuum level, in eV", "methods_and_checks": ["Plane-wave PAW DFT in VASP 6.6.1, as the difference of total energies with and without a core hole, corrected on a surface for the hole's periodic images. Each functional takes the same structure, which r²SCAN+rVV10 in our DFT code relaxed, mostly from a learned potential's proposal. Each element's binding energies are tied to one measured line, so the functionals' agreement on their size shows little, and it's their changes between members that test them. The runs have a frozen core, and on our test molecules r²SCAN's 2p shifts of Al, Si, P and S were on average 6 to 7% larger than all-electron PySCF's, by up to 0.6 eV, and some metals' were off by as large a share or more. A small shift whose initial- and final-state parts nearly cancel can be off by a larger one. A member with unlike atoms of an element gives the sort that its note names. Unless the quantity names an element, that atom can be of another element from one member to the next, as the one that binds comes first. Outside metals each face has its own zero, its vacuum level, so a change of binding energy between faces includes that of their potentials, and spectra wouldn't show it as it stands. Members can differ in their site and coverage, and their own records have the known errors."], "members": [{"member": "β-Si₃N₄(0001) with 6.0 NH₂ and 6.0 NH per nm²", "note": "2p3/2 of Al in AlEt3, bonded to 3 C, and to N of the surface; its sort is unchecked against measurements", "r²SCAN": 75.78, "HSE06": 75.69, "PBEsol": 75.7}, {"member": "hydroxylated α-Al₂O₃(0001), with 15.3 bridging OH per nm²", "note": "2p3/2 of Al in AlEt3, bonded to 3 C, and to O of the surface; its sort is unchecked against measurements", "r²SCAN": 76.64, "HSE06": 76.57, "PBEsol": 76.56}, {"member": "hydroxylated monoclinic HfO₂(-111), with 2.3 terminal OH and 2.3 bridging OH per nm²", "note": "2p3/2 of Al in AlEt3, bonded to 3 C, and to O of the surface; its sort is unchecked against measurements", "r²SCAN": 77.33, "HSE06": 77.27, "PBEsol": 77.24}, {"member": "amorphous SiO₂ with 4.1 OH per nm²", "note": "2p3/2 of Al in AlEt3, bonded to 3 C, and to O of the surface; its sort is unchecked against measurements", "r²SCAN": 77.69, "HSE06": 77.64, "PBEsol": 77.59}, {"member": "α-cristobalite SiO₂(101) with 4.9 single silanols per nm²", "note": "2p3/2 of Al in AlEt3, bonded to 3 C, and to O of the surface; its sort is unchecked against measurements", "r²SCAN": 77.53, "HSE06": 77.48, "PBEsol": 77.45}, {"member": "amorphous SiO₂ with 4.1 Si–CH₃ per nm²", "note": "2p3/2 of Al in AlEt3, bonded to 3 C, and to O of the surface; its sort is unchecked against measurements", "r²SCAN": 76.97, "HSE06": 76.92, "PBEsol": 76.89}, {"member": "α-cristobalite SiO₂(101) with 2.4 OSiMe₃ and 2.4 OH per nm²", "note": "2p3/2 of Al in AlEt3, bonded to 3 C, and to O of the surface; its sort is unchecked against measurements", "r²SCAN": 76.89, "HSE06": 76.82, "PBEsol": 76.81}], "agreement": {"margin": 0.1, "all methods": {"on_each_member's_sign": {"agree": 7, "disagree": 0}, "on_each_pair's_order": {"agree": 20, "disagree": 0, "too_close_to_tell": 1}}, "HSE06 against r²SCAN": {"on_each_member's_sign": {"agree": 7, "disagree": 0}, "on_each_pair's_order": {"agree": 20, "disagree": 0, "too_close_to_tell": 1}, "mean_difference": -0.0629, "mean_absolute_difference_as_percent_of_the_mean_size": 0.1, "mean_absolute_difference_in_changes_between_members_as_percent_of_their_mean_size": 2.3}, "PBEsol against r²SCAN": {"on_each_member's_sign": {"agree": 7, "disagree": 0}, "on_each_pair's_order": {"agree": 20, "disagree": 0, "too_close_to_tell": 1}, "mean_difference": -0.0843, "mean_absolute_difference_as_percent_of_the_mean_size": 0.1, "mean_absolute_difference_in_changes_between_members_as_percent_of_their_mean_size": 1.0}}}, {"quantity": "C 1s binding energy from the clean face's vacuum level, in eV", "methods_and_checks": ["Plane-wave PAW DFT in VASP 6.6.1, as the difference of total energies with and without a core hole, corrected on a surface for the hole's periodic images. Each functional takes the same structure, which r²SCAN+rVV10 in our DFT code relaxed, mostly from a learned potential's proposal. Each element's binding energies are tied to one measured line, so the functionals' agreement on their size shows little, and it's their changes between members that test them. The runs have a frozen core, and on our test molecules r²SCAN's 2p shifts of Al, Si, P and S were on average 6 to 7% larger than all-electron PySCF's, by up to 0.6 eV, and some metals' were off by as large a share or more. A small shift whose initial- and final-state parts nearly cancel can be off by a larger one. A member with unlike atoms of an element gives the sort that its note names. Unless the quantity names an element, that atom can be of another element from one member to the next, as the one that binds comes first. Outside metals each face has its own zero, its vacuum level, so a change of binding energy between faces includes that of their potentials, and spectra wouldn't show it as it stands. Members can differ in their site and coverage, and their own records have the known errors."], "members": [{"member": "β-Si₃N₄(0001) with 6.0 NH₂ and 6.0 NH per nm²", "note": "1s of C in AlEt3, bonded to 2 H, C and Al; its sort is unchecked against measurements", "r²SCAN": 286.98, "HSE06": 287.0, "PBEsol": 287.1}, {"member": "hydroxylated α-Al₂O₃(0001), with 15.3 bridging OH per nm²", "note": "1s of C in AlEt3, bonded to 2 H, C and Al; its sort is unchecked against measurements", "r²SCAN": 287.55, "HSE06": 287.57, "PBEsol": 287.69}, {"member": "hydroxylated monoclinic HfO₂(-111), with 2.3 terminal OH and 2.3 bridging OH per nm²", "note": "1s of C in AlEt3, bonded to 2 H, C and Al, and to Hf of the surface; its sort is unchecked against measurements", "r²SCAN": 288.67, "HSE06": 288.72, "PBEsol": 288.76}, {"member": "amorphous SiO₂ with 4.1 OH per nm²", "note": "1s of C in AlEt3, bonded to 2 H, C and Al; its sort is unchecked against measurements", "r²SCAN": 288.39, "HSE06": 288.43, "PBEsol": 288.47}, {"member": "α-cristobalite SiO₂(101) with 4.9 single silanols per nm²", "note": "1s of C in AlEt3, bonded to 2 H, C and Al; its sort is unchecked against measurements", "r²SCAN": 288.46, "HSE06": 288.5, "PBEsol": 288.57}, {"member": "amorphous SiO₂ with 4.1 Si–CH₃ per nm²", "note": "1s of C in AlEt3, bonded to 2 H, C and Al; its sort is unchecked against measurements", "r²SCAN": 287.63, "HSE06": 287.66, "PBEsol": 287.73}, {"member": "α-cristobalite SiO₂(101) with 2.4 OSiMe₃ and 2.4 OH per nm²", "note": "1s of C in AlEt3, bonded to 2 H, C and Al; the mean of 2 at 287.52 and 1 at 287.89 in r²SCAN; its sort is unchecked against measurements", "r²SCAN": 287.64, "HSE06": 287.66, "PBEsol": 287.74}], "agreement": {"margin": 0.1, "all methods": {"on_each_member's_sign": {"agree": 7, "disagree": 0}, "on_each_pair's_order": {"agree": 17, "disagree": 0, "too_close_to_tell": 4}}, "HSE06 against r²SCAN": {"on_each_member's_sign": {"agree": 7, "disagree": 0}, "on_each_pair's_order": {"agree": 17, "disagree": 0, "too_close_to_tell": 4}, "mean_difference": 0.0314, "mean_absolute_difference_as_percent_of_the_mean_size": 0.0, "mean_absolute_difference_in_changes_between_members_as_percent_of_their_mean_size": 2.0}, "PBEsol against r²SCAN": {"on_each_member's_sign": {"agree": 7, "disagree": 0}, "on_each_pair's_order": {"agree": 17, "disagree": 0, "too_close_to_tell": 4}, "mean_difference": 0.106, "mean_absolute_difference_as_percent_of_the_mean_size": 0.0, "mean_absolute_difference_in_changes_between_members_as_percent_of_their_mean_size": 3.3}}}]}